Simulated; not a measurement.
{"formula": "Zr4Rh7Ge6", "space_group": "Im-3m", "property": "relaxed structure and formation energy", "method": {"name": "r²SCAN", "program": "dft", "known_error": "On alloys and other crystals with few anions or none in our tests, it missed measured formation enthalpies by 0.05 eV per atom and volumes by 1.5% on average. Its competing phases and elements may have used any of our builds. Put on one zero, their energies agreed within 0.13 meV per atom in nine of ten, but about one magnetic run in fifty ended in another state."}, "notes": ["A learned potential took the relaxation's first steps, and DFT finished it. No distortion of lower symmetry was looked for, except any that an order of spins or orbitals brings, so the crystal may be unstable against one.", "The hull is built from a list of measured and predicted phases of these elements, in the same method. Most of those were relaxed by a learned potential and then loosely by DFT, which in a few left the potential's cell as it was.", "In our tests the cohesive energies of 22 transition metals missed by 0.4 eV per atom on average, and a compound carries its elements' errors in proportion.", "The states at the Fermi level are averaged over about 0.1 eV.", "A label such as Rh1 counts that element's sites, in the structure's order.", "The formation energy is relative to ω-Zr (lower in r²SCAN than its usual form), fcc Rh and diamond Ge.", "Our list of phases has no other structure of this formula, so none was compared."], "structure": {"cell": {"a": 8.153}, "sites": [["Zr", "8c", 0.25, 0.25, 0.25], ["Rh", "2a", 0, 0, 0], ["Rh", "12d", 0.25, 0, 0.5], ["Ge", "12e", 0.3156, 0, 0]], "relaxed_in": "r²SCAN", "before_relaxation": {"source": "a calculated one from the Alexandria database", "space_group": "Im-3m", "cell": {"a": 8.214}, "sites": [["Zr", "8c", 0.25, 0.25, 0.25], ["Rh", "2a", 0, 0, 0], ["Rh", "12d", 0.25, 0, 0.5], ["Ge", "12e", 0.3145, 0, 0]]}}, "values": {"formation_energy_eV_per_atom": -0.913, "energy_above_hull_meV_per_atom": 0, "cohesive_energy_eV_per_atom": 5.86, "band_gap_eV": 0.0, "states_at_fermi_level_per_eV_per_atom": 0.31, "unenhanced_sommerfeld_coefficient_mJ_per_K2_per_mol_of_atoms": 0.73, "density_g_per_cm3": 9.32, "volume_Å3_per_atom": 15.94, "magnetic_order": "none", "dimensions_of_bonding": 3, "is_polar": false, "nearest_neighbours_Å": {"Rh–Ge": 2.53, "Zr–Rh": 2.88}, "neighbours": {"Zr": "6 Rh at 2.88 Å and 6 Ge at 2.93 Å [distorted cuboctahedron]", "Rh1": "6 Ge at 2.57 Å [octahedron]", "Rh2": "4 Ge at 2.53 Å, 4 Rh at 2.88 Å and 4 Zr at 2.88 Å [cuboctahedron]", "Ge": "5 Rh (4 at 2.53 and 1 at 2.57 Å) and 4 Zr at 2.93 Å"}, "shortest_distances_of_other_pairs_Å": {"Ge–Ge": 3.01}, "lowest_mixture_of_other_formulas": [{"formula": "ZrRhGe", "space_group": "Pnma", "share_of_atoms": 0.529, "formation_energy_eV_per_atom": -1.005, "structure_is_from": "the Materials Project"}, {"formula": "ZrRh3Ge2", "space_group": "P6_3/mmc", "share_of_atoms": 0.353, "formation_energy_eV_per_atom": -0.806, "structure_is_from": "Alexandria"}, {"formula": "RhGe", "space_group": "Pnma", "share_of_atoms": 0.118, "formation_energy_eV_per_atom": -0.558, "structure_is_from": "the Materials Project"}], "energy_above_that_mixture_meV_per_atom": -31}, "notes_on_the_results": {"notes": ["The relaxed crystal is itself among the listed phases, one built by analogy with a form of Zr₄Co₇Ge₆.", "No lower state came from starting with parallel spins."]}, "run_times": {"relaxation_and_ground_state": ["The learned potential PET-MAD, first guess at the structure, which DFT may not use (17 atoms): 9 s on 4 vCPUs (Intel Xeon).", "r²SCAN single point, 5 runs (17 atoms): from 8 s (5×5×5 k-mesh, light settings) to 17 s (32 k-points, spin-polarised) on 4 vCPUs (AMD EPYC), summing to 64 s.", "r²SCAN relaxation (17 atoms, 6×6×6 k-mesh, 4 steps): 7 s on 16 vCPUs (AMD EPYC).", "r²SCAN single point with band energies (17 atoms, 6×6×6 k-mesh, bands at 50 k-points): 10 s on 16 vCPUs (AMD EPYC).", "Together these used 9.4 vCPU-minutes."]}}